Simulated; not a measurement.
{"formula": "FeNi3", "space_group": "Cmmm", "property": "plasma frequency and Fermi velocity", "method": {"name": "r²SCAN", "program": "The DFT code and BoltzTraP2 26.3.1", "known_error": "In our tests on 28 metals, its plasma frequencies missed the measured ones by 13% in the median and were mostly too high, most of all in the magnets Fe and FeSn, at 1.7 and 2.6 times the measured."}, "notes": ["BoltzTraP2 interpolated the bands from 1995 irreducible k-points. The sums over the Fermi surface are at 300 K, without spin–orbit coupling. The plasma frequency is Drude's, unscreened. All electrons are taken to have one mean free path λ, which isn't calculated. Correlations that make electrons heavier are left out.", "These are the figures of the magnetic order that is given, and can change much with that order.", "The remaining notes are on the crystal's structure and ground state.", "r²SCAN puts the magnetic metals Cr, Fe and Co too low in energy beside many of their compounds, so one that has been made can seem unstable, most of all where that element is among its competing phases.", "r²SCAN can give a metal moments that are too large, or that the real one lacks, and can choose the wrong order."], "structure": {"cell": {"a": 4.948, "b": 7.051, "c": 2.491}, "sites": [["Fe", "2a", 0, 0, 0], ["Ni", "2b", 0.5, 0, 0], ["Ni", "4f", 0.25, 0.25, 0.5]], "relaxed_in": "r²SCAN", "starting_structure": "a calculated one from the Alexandria database"}, "values": {"plasma_frequency_eV": 6.88, "rms_fermi_velocity_1e5_m_per_s": 5.0, "resistivity_times_mean_free_path_1e-16_ohm_m2": 6.62, "lowest_plasma_frequency_eV": 6.57, "highest_plasma_frequency_eV": 7.4, "resistivity_times_mean_free_path_along_best_axis_1e-16_ohm_m2": 5.0, "resistivity_times_mean_free_path_along_worst_axis_1e-16_ohm_m2": 7.97, "spin_polarisation_of_current_percent": 52}, "ground_state": {"method": "r²SCAN", "program": "dft", "energy_above_hull_meV_per_atom": 70, "magnetic_order": "ferromagnetic"}, "notes_on_the_results": {"notes": ["The plasma frequency is 7.40 eV along c, 6.63 along b and 6.57 along a, with a root mean square of 6.88.", "The resistivity times λ is 5.00 × 10⁻¹⁶ Ω m² along c, 7.86 along b and 7.97 along a, with a harmonic mean of 6.62.", "The mean plasma frequency is 6.00 eV for the majority spin and 3.36 eV for the minority spin, which add in squares. In these sums the two spins have 0.14 and 0.65 states per eV and atom, with root-mean-square velocities of 10.4 and 2.69 × 10⁵ m/s. With one relaxation time, the current's spin polarisation is 52%, in favour of the majority spin.", "The remaining notes are on the crystal's structure and ground state.", "The crystal lies 70 meV per atom above another structure of this formula, a measured one (COD 9013941) in space group Pm-3m."]}, "run_times": {"this_property": ["r²SCAN single point with band energies, 7 runs (4 atoms, 4,800 k-points, spin-polarised): from 18 s (bands at 312 k-points) to 35 s (bands at 686 k-points) on 16 vCPUs (AMD EPYC), summing to 2.6 min.", "BoltzTraP2, band interpolation and Boltzmann transport, 3 runs (4 atoms, 12 bands): from 23 s (686 irreducible k-points) to 37 s (1,995 irreducible k-points) on 4 vCPUs (Intel Xeon), summing to 86 s.", "Together these used 47 vCPU-minutes."]}}